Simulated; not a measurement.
{"formula": "C10H16BrN3", "space_group": "Cc", "property": "orbital make-up of the electronic states", "method": {"name": "r²SCAN+rVV10, with Löwdin's projections of the states", "program": "our DFT code", "known_error": "In our tests on 61 crystals, our DFT code and VASP agreed within 0.05 eV on a centre and 1 point on a share nine times in ten, but another choice of orbitals often changes a share by 10 to 60% of itself, and typically moves a centre by 0.1 eV, or by 0.3 for an early metal's d and 0.7 for a metal's p."}, "notes": ["Our DFT code projects the states on free atoms' orbitals, made orthogonal by Löwdin's method, and our own script averages over energy, so counts and shares are approximate.", "A shell's centre is the mean energy of the middle 80% of its filled states, over all its element's atoms, and its marks are the means around their 10% and 90% points. Its count includes its share of the bonds, so a formally empty shell has one too.", "What a shell has below the lowest energy that is counted, as in the 2s bands of N, O and F, is left out, so its count can be short.", "Energies are from the valence-band top, and states are counted down to −12 eV. A shell may have gaps between its marks, so its centre is a mean and needn't be a level. Weight in a distant band can pull a mark far out, and the centre too.", "The shares of the highest filled and the lowest empty state are means over any states that are degenerate with them. Those within 0.3 eV can differ, since a flatter band nearby can outweigh that state.", "The rest of the states lies in shells that aren't named, such as most elements' outer s, or in no orbital, as between the atoms.", "These states are calculated without spin–orbit coupling, which would split Br 4p.", "The remaining notes are on the crystal's structure and ground state.", "In a crystal of molecules, the gap in r²SCAN+rVV10 was typically 35 to 45% narrower than by G₀W₀ in our tests."], "structure": {"cell": {"a": 10.169, "b": 11.779, "c": 10.255, "beta": 109.04}, "sites": [["C", "4a", 0, 0.0032, 0], ["C", "4a", 0.0214, 0.1658, 0.8118], ["C", "4a", 0.1217, 0.0672, 0.0294], ["C", "4a", 0.1308, 0.1489, 0.9339], ["C", "4a", 0.2275, 0.1231, 0.2798], ["C", "4a", 0.2398, 0.0497, 0.1615], ["C", "4a", 0.3538, 0.1082, 0.4078], ["C", "4a", 0.3899, 0.4795, 0.3787], ["C", "4a", 0.4005, 0.3986, 0.284], ["C", "4a", 0.4256, 0.1818, 0.646], ["H", "4a", 0.0314, 0.2281, 0.7376], ["H", "4a", 0.0427, 0.4553, 0.1267], ["H", "4a", 0.0782, 0.3996, 0.2915], ["H", "4a", 0.1333, 0.1, 0.3032], ["H", "4a", 0.2178, 0.2124, 0.2486], ["H", "4a", 0.2258, 0.1983, 0.9549], ["H", "4a", 0.2435, 0.0396, 0.6924], ["H", "4a", 0.2653, 0.2426, 0.4922], ["H", "4a", 0.2959, 0.4699, 0.8577], ["H", "4a", 0.3382, 0.0697, 0.1447], ["H", "4a", 0.318, 0.3057, 0.7041], ["H", "4a", 0.3155, 0.387, 0.1881], ["H", "4a", 0.3597, 0.0202, 0.4435], ["H", "4a", 0.4494, 0.1261, 0.3841], ["H", "4a", 0.4549, 0.2438, 0.8381], ["H", "4a", 0.4925, 0.4392, 0.073], ["N", "4a", 0.0325, 0.3903, 0.188], ["N", "4a", 0.3434, 0.1844, 0.5154], ["N", "4a", 0.4027, 0.2545, 0.7361], ["Br", "4a", 0.0963, 0.368, 0.5387]], "relaxed_in": "r²SCAN+rVV10", "starting_structure": "a measured one from the Crystallography Open Database"}, "values": {"filled_shells": {"C 2p": {"electrons_per_atom": 2.9, "centre_eV": -4.29, "lower_mark_eV": -8.8, "upper_mark_eV": -0.7}, "H 1s": {"electrons_per_atom": 0.7, "centre_eV": -5.54, "lower_mark_eV": -9.8, "upper_mark_eV": -2.1}, "N 2p": {"electrons_per_atom": 4.0, "centre_eV": -5.31, "lower_mark_eV": -9.9, "upper_mark_eV": -0.6}, "Br 4p": {"electrons_per_atom": 5.7, "centre_eV": -0.5, "lower_mark_eV": -0.9, "upper_mark_eV": -0.2}}, "shares_within_0.3_eV_of_the_valence_band_top_percent": {"C 2p": 61, "Br 4p": 26, "N 2p": 9, "H 1s": 2, "the rest": 1}, "shares_within_0.3_eV_of_the_conduction_band_bottom_percent": {"C 2p": 87, "H 1s": 3, "N 2p": 1, "the rest": 9}, "shares_of_the_highest_filled_state_percent": {"C 2p": 89, "Br 4p": 7, "H 1s": 2, "N 2p": 2, "the rest": 1}, "shares_of_the_lowest_empty_state_percent": {"C 2p": 85, "H 1s": 4, "N 2p": 1, "the rest": 10}}, "ground_state": {"method": "r²SCAN+rVV10", "program": "our DFT code", "energy_above_hull_meV_per_atom": 100, "magnetic_order": "none"}, "run_times": {"this_property": ["Our DFT code, r²SCAN+rVV10 single point with density of states (60 atoms, 48 k-points, 384-point k-mesh for the density of states): 2.0 min on 16 vCPUs (AMD EPYC)."]}}